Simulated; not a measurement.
{"formula": "NaCl", "space_group": "Fm-3m", "property": "the gap and the moments in a hybrid functional", "method": {"name": "a hybrid functional, starting from the crystal as relaxed in r²SCAN", "program": "dft", "settings": {"hybrid": "PBE0"}, "run_in": "PBE0", "as_run": ["The DFT code calculated the crystal as relaxed in r²SCAN, with no atom moved, in PBE0, which has 25% exact exchange at every range, with the rest of exchange and correlation from PBE."], "in_general": "Bands and any moments are made self-consistent in the hybrid from the ground state's magnetic order, with atoms held and without spin–orbit coupling. The less a crystal screens, the more exact exchange it needs. In our tests against 125 nonmagnetic solids' measured gaps, HSE06 was mostly nearer where PBE0 gave under 5 eV, which averaged 0.5 too wide. PBE0 was nearer above. Beyond 6.5 eV both fell short. The DFT code gives the levels and the moments, and our own scripts find the band edges among them."}, "notes": ["The DFT code calculated the crystal as relaxed in r²SCAN, with no atom moved, in PBE0, which has 25% exact exchange at every range, with the rest of exchange and correlation from PBE."], "values": {"band_gap_by_PBE0_in_eV": 7.28}, "structure": {"cell": {"a": 5.606}, "sites": [["Na", "4a", 0, 0, 0], ["Cl", "4b", 0.5, 0.5, 0.5]], "relaxed_in": "r²SCAN", "starting_structure": "a measured one from the Crystallography Open Database"}, "notes_on_the_results": {"notes": ["Band gap (PBE0): 7.28 eV, direct, at Γ. r²SCAN's own gap is 5.97 eV, and direct."]}, "run_times": {"this_calculation": ["PBE0 single point with band energies (2 atoms, 5×5×5 k-mesh, bands at 1 k-point): 5 s on 16 vCPUs (AMD EPYC)."]}}